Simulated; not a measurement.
{"formula": "IrAsS", "space_group": "P2_13", "property": "piezoelectric response", "method": {"name": "r²SCAN, from the Berry phases and stresses of strained cells, the Born charges and the vibrations at Γ, at 0 K", "program": "dft", "known_error": "In our tests of r²SCAN on three crystals like wurtzite, d₃₃ was 2 to 20% from the measured one, and a soft crystal's coefficients, or those whose electrons' and atoms' parts largely cancel, can be much further off."}, "notes": ["The coefficients are the independent ones of one domain, in Voigt's notation, with x along a and y in the plane of a and b. e is for a held strain, and d for a free crystal. Both change sign in the inverted crystal.", "The values leave out spin–orbit coupling.", "The remaining notes are on the crystal's structure and ground state.", "The gap in r²SCAN is typically 20 to 30% too narrow, by our tests."], "caution": "Some of these results are doubtful; see the notes after them.", "structure": {"cell": {"a": 5.811}, "sites": [["Ir", "4a", 0.2531, 0.2531, 0.2531], ["As", "4a", 0.6331, 0.6331, 0.6331], ["S", "4a", 0.8628, 0.8628, 0.8628]], "relaxed_in": "r²SCAN", "starting_structure": "a calculated one from the Materials Project"}, "values": {"largest_longitudinal_e_C_per_m2": 0.09, "largest_longitudinal_d_pC_per_N": 0.4, "largest_shear_d_pC_per_N": 0.8, "size_of_hydrostatic_d_pC_per_N": 0.0, "largest_longitudinal_g_mV_m_per_N": 3.0, "largest_thickness_coupling_k2_percent": 0.0, "largest_shear_thickness_coupling_k2_percent": 0.0, "largest_clamped_film_e31f_C_per_m2": 0.1, "largest_harvesting_figure_GPa": 0.06, "e_C_per_m2": {"e14": -0.08}, "d_pC_per_N": {"d14": -0.8}, "elastic_constants_GPa": {"C11": 401, "C12": 73.2, "C44": 101}}, "ground_state": {"method": "r²SCAN", "program": "dft", "energy_above_hull_meV_per_atom": 6, "magnetic_order": "none"}, "notes_on_the_results": {"notes": ["The longitudinal e is largest in size along [111], at −0.09 C/m². Of that, +0.03 comes from the electrons with the atoms held, and −0.12 from the atoms' shifts, to which the vibration at 266 cm⁻¹ (86% As and 12% Ir, by kinetic energy) gives −0.20.", "A plate's most nearly longitudinal thickness vibration has a coupling k² of under 0.1%, however the plate is cut. A shear thickness vibration's k² is under 0.1% in any cut.", "In a film that its substrate holds in the plane, the transverse coefficient e₃₁,f, which is the charge on its faces for a stretch in the plane, is up to 0.10 C/m² in size, with the film's normal along (x, y, z) = (0.39, 0.39, 0.84). With that normal, e₃₁,f is +0.10 C/m² for a stretch along (x, y, z) = (0.71, −0.71, 0.00), against +0.02 for one across that. Of the +0.10, −0.04 comes from the electrons with the atoms held, and +0.14 from the atoms' shifts, to which the vibration at 266 cm⁻¹ (86% As and 12% Ir, by kinetic energy) gives +0.21. The harvesting figure e₃₁,f²/ε is up to 0.06 GPa, with the normal along (x, y, z) = (0.39, 0.39, 0.84), where the film's relative permittivity is 16.9.", "In size, the largest longitudinal d is 0.4 pC/N, along [111]. The largest voltage coefficient g of a plate with electrodes on its faces, which is d over the free crystal's permittivity, both along its normal, is 3.0 mV m/N, along [111]. The largest shear coefficient of any cut is 0.8 pC/N in size, with the field along [001], and the shear in the plane normal to the field. The crystal isn't polar, so an equal pressure on all sides gives no polarisation.", "No total e here reaches 0.1 C/m², and two programs' values can differ by 0.02 C/m², so e and the figures that follow from it are rough.", "The remaining notes are on the crystal's structure and ground state.", "The crystal lies 6 meV per atom above another structure of this formula, one built by analogy with a form of IrSbS, in space group Pca2_1."]}, "run_times": {"this_property": ["r²SCAN DFPT Γ-point phonons, permittivity and Born charges with their ground state (12 atoms, 5×5×5 k-mesh, further k-points of its own for the field's response): 44 s on 16 vCPUs (Intel Xeon).", "r²SCAN single point with Berry-phase polarisation, 3 runs (12 atoms, 5×5×5 k-mesh): 9 to 21 s each on 4 vCPUs (AMD EPYC), summing to 51 s.", "Together these used 15 vCPU-minutes."]}}